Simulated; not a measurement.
{"formula": "BaSe2", "space_group": "C2/m", "property": "effective masses", "method": {"name": "r²SCAN+rVV10 without spin–orbit coupling or phonons, as the bare bands' conductivity masses, averaged over each edge's carriers at 300 K", "program": "The DFT code and BoltzTraP2 26.3.1", "known_error": "In our tests against HSE06 with spin–orbit coupling, r²SCAN's mean masses were 8% off for the electrons of 12 semiconductors and 13% off for the holes of nine, which were mostly too light."}, "notes": ["A carrier's mass is the harmonic mean over directions.", "The distance to the next band is the least at one k-point, among the states within 0.1 eV of the edge.", "Coordinates of k are in the reciprocal axes of the conventional cell."], "caution": "The crystal's structure or ground state is in some doubt; see the notes after the results.", "structure": {"cell": {"a": 6.373, "b": 6.24, "c": 5.275, "beta": 114.93}, "sites": [["Ba", "2a", 0, 0, 0], ["Se", "4i", 0.4358, 0, 0.7467]], "relaxed_in": "r²SCAN+rVV10", "starting_structure": "a calculated one from the Alexandria database"}, "values": {"electron_mass_mₑ": 0.23, "electron_masses_by_direction_mₑ": {"along c": 0.081, "normal to the bc plane": 1.7, "along b": 5.9}, "electron_density_of_states_mass_mₑ": 1.5, "effective_density_of_conduction_states_at_300_K_per_cm3": 4.6e+19, "conduction_bottom_at": "zone-boundary point k = (0.5, 0.5, −0.5)", "distance_to_the_next_conduction_band_eV": 0.98, "hole_mass_mₑ": 0.31, "hole_masses_by_direction_mₑ": {"at 9° from c": 0.13, "at 9° from the normal to the bc plane": 0.71, "along b": 1.3}, "hole_density_of_states_mass_mₑ": 0.96, "effective_density_of_valence_states_at_300_K_per_cm3": 2.4e+19, "valence_top_at": "zone-boundary point k = (0.5, 0.5, −0.5)", "distance_to_the_next_valence_band_eV": 0.95}, "ground_state": {"method": "r²SCAN+rVV10", "program": "dft", "energy_above_hull_meV_per_atom": 45, "magnetic_order": "none"}, "notes_on_the_results": {"notes": ["The conduction band comes within 0.02 eV of its bottom at the zone-boundary point k = (0.5, 0.5, −0.5) too.", "The remaining notes are on the crystal's structure and ground state.", "The crystal's relaxation began in space group P-1 with 3 atoms in the primitive cell, and ended within 0.03 Å of the higher symmetry of space group C2/m.", "Another structure of this formula, a measured one (COD 7221479) in space group C2/c, lies 35 meV per atom below the crystal.", "At its size, the gap in r²SCAN+rVV10 is typically 20 to 40% too narrow, by our tests, and can be under half the real one."]}, "run_times": {"this_property": ["r²SCAN+rVV10 single point with band energies, 5 runs (3 atoms, 96 k-points): from 10 s (bands at 258 k-points) to 13 s (bands at 320 k-points) on 4 vCPUs (AMD EPYC), summing to 59 s.", "BoltzTraP2, band interpolation and Boltzmann transport (3 atoms, 2 bands, 782 irreducible k-points): 18 s on 4 vCPUs (AMD EPYC).", "Together these used 5.1 vCPU-minutes."]}}